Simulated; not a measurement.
{"formula": "C2H2N6", "space_group": "P2_1/c", "property": "relaxed structure and formation energy", "method": {"name": "r²SCAN+rVV10", "program": "dft", "known_error": "On molecular and organic crystals with hydrogen in our tests, none with a Hubbard U, it put 14 formation energies 0.1 eV per atom below their measured enthalpies, and made volumes 5% too small, on average. Its competing phases and elements may have used any of our builds. Put on one zero, their energies agreed within 0.13 meV per atom in nine of ten, but about one magnetic run in fifty ended in another state."}, "notes": ["A learned potential took the relaxation's first steps, and DFT finished it. No distortion of lower symmetry was looked for, except any that an order of spins or orbitals brings, so the crystal may be unstable against one.", "The hull is built from a list of measured and predicted phases of these elements, in the same method. Most of those were relaxed by a learned potential and then loosely by DFT, which in a few left the potential's cell as it was.", "The formation energy leaves out zero-point energy, which matters with so much hydrogen, and in our tests those of compounds rich in N–H bonds lay 0.06 to 0.19 eV per atom below their measured enthalpies.", "The cohesive energy is relative to free atoms, and not to free molecules.", "An organic compound can lie far above the hull and still keep, since its bonds change only over high barriers.", "A label such as N1 counts that element's sites, in the structure's order.", "The formation energy is relative to graphite, H₂ molecules and N₂ molecules.", "Our list of phases has no other structure of this formula, so none was compared.", "In a crystal of molecules, the gap in r²SCAN+rVV10 was typically 35 to 45% narrower than by G₀W₀ in our tests."], "values": {"formation_energy_eV_per_atom": 0.278, "energy_above_hull_meV_per_atom": 412, "cohesive_energy_eV_per_atom": 4.61, "band_gap_eV": 3.61, "gap_is_direct": false, "least_direct_gap_eV": 3.72, "density_g_per_cm3": 1.95, "volume_Å3_per_atom": 9.35, "magnetic_order": "none", "dimensions_of_bonding": 0, "is_polar": false, "nearest_neighbours_Å": {"H–N": 1.03, "N–N": 1.32, "C–N": 1.35}, "neighbours": {"C": "2 N at 1.35 Å and 1 C at 1.38 Å", "H": "1 N at 1.03 Å, facing 1 N at 1.92 Å (N–H···N 145°)", "N1": "2 N at 1.32 and 1.34 Å (111° apart)", "N2": "1 N at 1.32 Å and 1 C at 1.35 Å (N–N–C 105°)", "N3": "1 H at 1.03 Å, 1 N at 1.34 Å and 1 C at 1.35 Å (N–N–C 109°)"}, "lowest_mixture_of_other_formulas": [{"formula": "C3H6N6", "space_group": "P2_1/c", "share_of_atoms": 0.5, "formation_energy_eV_per_atom": -0.23}, {"formula": "N2", "space_group": "P4_2/mnm", "share_of_atoms": 0.4, "formation_energy_eV_per_atom": -0.047, "structure_is_from": "the Materials Project"}, {"formula": "C", "share_of_atoms": 0.1}], "energy_above_that_mixture_meV_per_atom": 412}, "measured": ["Measured at 298 K: a = 3.598 Å, b = 11.996 Å, c = 5.161 Å and β = 116.98° (Kuznetsova et al., New Journal of Chemistry, 2024; COD 7063553). The relaxed volume is 5.8% smaller. In the measured cell, the relaxed fractional coordinates put every atom within 0.08 Å of its measured place.", "Measured: volume 9.93 Å³/atom (298 K, diffraction)."], "structure": {"cell": {"a": 3.461, "b": 11.867, "c": 5.154, "beta": 117.92}, "sites": [["C", "4e", 0.013, 0.0101, 0.136], ["H", "4e", 0.0143, 0.1779, 0.3114], ["N", "4e", 0.0169, 0.6675, 0.5927], ["N", "4e", 0.0306, 0.5879, 0.7749], ["N", "4e", 0.0099, 0.1232, 0.1553]], "relaxed_in": "r²SCAN+rVV10", "before_relaxation": {"source": "a measured one from the Crystallography Open Database", "space_group": "P2_1/c", "cell": {"a": 3.598, "b": 11.996, "c": 5.161, "beta": 116.98}, "sites": [["C", "4e", 0.0137, 0.0087, 0.1356], ["H", "4e", 0.0337, 0.1751, 0.3224], ["N", "4e", 0.0066, 0.6689, 0.5855], ["N", "4e", 0.0229, 0.5907, 0.7703], ["N", "4e", 0.0264, 0.1213, 0.1671]]}}, "notes_on_the_results": {"notes": ["Its volume ends 6% smaller than in the measured structure from which it began. The calculation leaves out thermal and zero-point expansion.", "The strongest bonds, judged by their lengths, form separate C₂H₂N₆ groups, and the shortest contact between those is H–N at 1.92 Å. Between atoms other than H it is N–N at 2.82 Å.", "No moments survive from a start with parallel spins.", "The band gap is indirect, from Γ to the zone-boundary point k = (0.5, 0, 0). The least direct gap lies at Γ. Here k is in the reciprocal axes of the conventional cell."]}, "run_times": {"relaxation_and_ground_state": ["r²SCAN+rVV10 single point (20 atoms, 60 k-points, spin-polarised): 9 s on 4 vCPUs (AMD EPYC 9R45).", "r²SCAN+rVV10 relaxation, 3 runs (20 atoms): from 6 s (60 k-points, 2 steps) to 25 s (60 k-points, 16 steps) on 4 vCPUs, summing to 46 s.", "r²SCAN+rVV10 single point with band energies (20 atoms, 60 k-points, bands at 124 k-points): 3 s on one H100 GPU.", "r²SCAN+rVV10 single point with band energies (20 atoms, 60 k-points, bands at 10 k-points): 3 s on 16 vCPUs (AMD EPYC).", "Together these used 4.5 vCPU-minutes and 3 s of an H100."]}}